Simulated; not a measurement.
{"formula": "K2MgH4", "space_group": "I4/mmm", "property": "point defect", "of": {"defect": "Mg on K's site"}, "method": {"name": "r²SCAN supercell at one k-point, searched from several starting structures in PBEsol, corrected for its size, and set against HSE06's band edges", "program": "VASP 6.6.1, with our DFT code for the band edges and the permittivity, and pydefect 0.10.1 for the correction"}, "notes": ["Charges from +1 to −1 were calculated, in a supercell of 63 atoms whose images lie 10.9 Å apart. There, at one mean-value k-point, away from Γ, VASP relaxed 13 defect structures with PBEsol, and then, with r²SCAN, the best at each charge that the defect held. A relaxation stops, often at its first step in the second functional, once it is predicted to gain under 4 meV more in the first or 8 meV in the second, and that gain is counted. One that runs out of steps may have up to 50 meV left. The size correction (after Kumagai and Oba) uses a static permittivity of 6.4 to 7.6 by axis.", "The remaining notes are on the crystal's structure and ground state.", "The gap in r²SCAN is typically 20 to 30% too narrow, by our tests."], "caution": "Some of these results are doubtful; see the notes after them.", "values": {"host_band_gap_eV": 4.51, "stable_charges": [1, 0, -1], "transition_levels": [{"charges": "+1/0", "above_valence_band_eV": 3.31, "below_conduction_band_eV": 1.2}, {"charges": "0/-1", "above_valence_band_eV": 3.62, "below_conduction_band_eV": 0.89}], "formation_energy_with_fermi_level_at_valence_band_top_eV": {"+1": -1.3, "0": 2.01, "-1": 5.63}, "formation_energy_with_fermi_level_in_mid_gap_eV": 0.95, "growth_for_these_energies": {"chemical_potentials_from_elements_at_0_K_eV": {"Mg": 0.0, "K": 0.0}, "in_equilibrium_with": ["elemental K", "elemental Mg"]}, "unpaired_electrons": {"+1": 0, "0": 1, "-1": 0}, "capture_of_a_carrier": {"charge_before": 0, "captures": "hole", "zero_phonon_line_eV": 3.32, "relaxation_energy_eV": 1.28, "mean_phonon_energy_meV": null, "huang_rhys_factor": null, "classical_barrier_to_nonradiative_capture_eV": null, "emission_peak_if_radiative_eV": 2.04, "emission_width_at_300_K_eV": 0.79}}, "structure": {"cell": {"a": 4.009, "c": 13.529}, "sites": [["K", "4e", 0, 0, 0.3558], ["Mg", "2a", 0, 0, 0], ["H", "4c", 0, 0.5, 0], ["H", "4e", 0, 0, 0.1479]], "relaxed_in": "r²SCAN", "starting_structure": "a measured one, of the deuterated compound, from the Crystallography Open Database"}, "ground_state": {"method": "r²SCAN", "program": "our DFT code", "energy_above_hull_meV_per_atom": 0, "magnetic_order": "none"}, "notes_on_the_results": {"notes": ["Aligned by the mean electrostatic potential, HSE06's valence-band top lies 0.38 eV below r²SCAN's, and its conduction-band bottom 0.13 eV above r²SCAN's, whose gap is 4.00 eV with the supercell's settings. Unless it is said below, a deep level stays put while those edges move, so its depth changes by that edge's shift.", "At a charge of +1, it has 6 H at 1.90 to 2.19 Å, where K had 9 H at 2.80 to 2.83 Å (of which 3 H are now 3.19 to 3.51 Å away), and lies 0.7 Å off the site, and one H atom has moved 1.4 Å towards the defect's site. At a charge of 0, with one unpaired electron and 48% of the atoms' spin on one Mg, it has 5 H at 2.04 to 2.32 Å, where K had 9 H at 2.80 to 2.83 Å (of which 4 H are now 3.00 to 3.50 Å away), and lies 0.7 Å off the site. At a charge of −1, it has 8 H at 2.62 to 3.07 Å, where K had 9 H at 2.80 to 2.83 Å (of which 1 H is now 3.21 Å away).", "By these energies the crystal can't form from H₂ at 1000 K and 1 bar (−0.71 eV for H), so the growth that needs the least of that gas is taken, whether or not it is the best.", "At a charge of 0 the defect can capture a hole from the valence-band top, which frees 3.32 eV. The atoms then rearrange, by 2.7 amu^½ Å in mass-weighted distance, and give 1.28 eV to phonons, so the emission peaks at 2.04 eV. Of that relaxation, 0.45 eV is the correction for the cell's size, mostly for the ions' polarisation beyond it. The motion and its forces are only those within the cell. An atom moves by 1.5 Å or more, so that distance is too long if a like site lies nearer. By the forces that set off that motion, the phonons' mean energy is 81 meV, and so the Huang–Rhys factor is 16. That makes the band 0.76 eV wide at half its height in the cold, and 0.79 eV at 300 K. The two states' parabolas cross 0.81 eV up, which is the classical barrier to capture without light. Any error in HSE06's gap passes into these energies. One pair of parabolas doesn't describe so long a move, so the phonons' energy, the Huang–Rhys factor and the barrier can't be trusted. The hole is taken from its band's edge, though by this method it first traps itself in this crystal, by 0.43 eV, which would lower the zero-phonon line by as much. In our tests in GaN, this method's emission peaks were 0.15 to 0.9 eV too low.", "With the Fermi level less than 1.30 eV above the valence-band top its energy is below zero, so it would form until it had pushed the Fermi level back.", "Only the nearest neighbours are listed, so longer bonds may be left out. HSE06 often makes so wide a gap too narrow, by a few tenths of an eV or, in the widest, by over 2 eV, so levels may lie further from one edge or both than is given, and one just inside the true gap may be missed. The edges' error also passes into the formation energies of charged states, and of those with a shallow or localised carrier."], "on_the_method": {"known_error": "This sort of defect wasn't checked systematically, but donors' levels deeper than 0.1 eV were 0.4 eV from measured ones on average, and anion vacancies' 0.6 eV; formation energies were 0.5 eV off for Schottky and Frenkel pairs, nearly all in halides, and a like calculation of neutral oxygen vacancies was 0.8 eV off."}}, "run_times": {"this_property": ["Our DFT code, r²SCAN single point (7 atoms, 100 k-points): 4 s on 4 vCPUs (AMD EPYC).", "Our DFT code, HSE06 single point with band energies (7 atoms, 75 k-points, bands at 5 k-points): 17 s on 16 vCPUs (AMD EPYC).", "Our DFT code, r²SCAN single point with band energies (7 atoms, 147 k-points, bands at 4 k-points): 4 s on 4 vCPUs (AMD EPYC).", "Our DFT code, r²SCAN DFPT Γ-point phonons, permittivity and Born charges with their ground state (7 atoms, 100 k-points, further k-points of its own for the field's response): 17 s on 4 vCPUs (AMD EPYC).", "pydefect, finite-size charge corrections, 13 runs: 2 to 3 s each on 4 vCPUs, summing to 29 s.", "Its runs, timed or not, include those on the perfect crystal, and any on an element, but not those behind its hull of competing phases."]}}